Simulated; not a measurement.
{"formula": "Ba2Se3S", "space_group": "P1", "property": "band gap", "method": {"name": "HSE06, without phonons or spin–orbit coupling, but for the values that name the coupling", "program": "dft", "known_error": "In our tests on 150 semiconductors to which it gave 1 to 4 eV, HSE06 missed the measured gap by 0.3 eV on average, and was up to about 1 eV too narrow in ionic ones."}, "notes": ["HSE06's band edges were sought on its k-mesh, at points where the ground state's bands lie at or near their edges, and where its own levels pointed to a narrower gap. So a place that symmetry doesn't fix is usually taken from those bands, and is only rough.", "Coordinates of k are in the reciprocal axes of the conventional cell."], "structure": {"cell": {"a": 4.877, "b": 5.402, "c": 8.501, "alpha": 85.95, "beta": 73.9, "gamma": 63.67}, "sites": [["Ba", "1a", 0, 0, 0], ["Ba", "1a", 0.2397, 0.4988, 0.4918], ["Se", "1a", 0.6194, 0.0321, 0.7171], ["Se", "1a", 0.6194, 0.4638, 0.7746], ["Se", "1a", 0.839, 0.5493, 0.2227], ["S", "1a", 0.3908, 0.9561, 0.2679]], "relaxed_in": "r²SCAN+rVV10", "starting_structure": "a calculated one from the Open Quantum Materials Database"}, "values": {"band_gap_eV": 1.71, "gap_type": "indirect", "valence_top_at": "zone-boundary point k = (0.5, 0, 0)", "conduction_bottom_at": "near k = (0.4, 0.5, 0.32)", "least_direct_gap_eV": 1.96, "least_direct_gap_at": "zone-boundary point k = (0.5, 0.5, 0.5)", "band_gap_with_spin_orbit_eV": 1.67}, "ground_state": {"method": "r²SCAN+rVV10", "program": "dft", "energy_above_hull_meV_per_atom": 24, "band_gap_eV": 1.11, "magnetic_order": "none"}, "notes_on_the_results": {"notes": ["The gap with spin–orbit coupling is HSE06's, less the 0.04 eV that the coupling takes from the gap in r²SCAN on this structure."]}, "run_times": {"this_property": ["HSE06 single point with band energies (6 atoms, 90 k-points, bands at 8 k-points): 48 s on 16 vCPUs (AMD EPYC).", "r²SCAN single point, 2 runs (6 atoms): 14 s (60 k-points) and 39 s (224 k-points) on 4 vCPUs (AMD EPYC).", "r²SCAN single point with band energies (6 atoms, 60 k-points, bands at 192 k-points): 17 s on 16 vCPUs (AMD EPYC).", "r²SCAN single point with band energies, 2 runs (6 atoms, 60 k-points): 16 s (bands at 15 k-points) and 19 s (bands at 52 k-points) on 4 vCPUs (AMD EPYC).", "r²SCAN+SOC single point with band energies (6 atoms, 60 k-points, with a search for the band edges over many further k-points): 64 s on 16 vCPUs (AMD EPYC).", "Together these used 40 vCPU-minutes.", "Of these, the runs added for a study of the band edges with spin–orbit coupling (methods run: r²SCAN, r²SCAN+SOC) used 27 vCPU-minutes.", "A calculation may also rest on runs that weren't added for it."]}}